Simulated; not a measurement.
{"formula": "BaTh(PO4)2", "space_group": "C2/c", "property": "electric field gradients and quadrupole couplings", "method": {"name": "r²SCAN", "program": "dft", "known_error": "In our tests on 74 crystals, 83 quadrupole couplings of various elements lay typically 10% from the measured ones, and within 25% four times in five, though small ones can be far off."}, "notes": ["The gradients are for atoms at rest. Vzz is the tensor's principal value of largest size. A coupling is the size of eQVzz/h, for the isotope's tabulated quadrupole moment Q (Stone, IAEA, INDC(NDS)-0833, 2021). A site's number counts its element's sites in the structure's order.", "Spin–orbit coupling is left out, which can move the gradients at and beside Th. In our tests it moved some heavy elements' by next to nothing, and Bi's in Bi₂Se₃ by over half.", "We haven't compared a gradient at Th with measurement, so the known error doesn't cover it.", "The remaining notes are on the crystal's structure and ground state.", "The gap in r²SCAN is typically 20 to 30% too narrow, by our tests.", "With spin–orbit coupling a gap in r²SCAN is usually too narrow, so it needn't be nearer the real one than the gap without."], "caution": "Some of these results are doubtful; see the notes after them.", "structure": {"cell": {"a": 12.769, "b": 5.453, "c": 9.544, "beta": 101.76}, "sites": [["Ba", "4c", 0.25, 0.25, 0], ["Th", "4e", 0, 0.1774, 0.25], ["P", "8f", 0.0919, 0.2654, 0.6089], ["O", "8f", 0.0267, 0.1905, 0.9116], ["O", "8f", 0.1112, 0.4819, 0.1801], ["O", "8f", 0.1274, 0.2775, 0.4641], ["O", "8f", 0.1537, 0.0603, 0.7034]], "relaxed_in": "r²SCAN", "starting_structure": "a calculated one from the Materials Project"}, "values": {"sites": {"Ba": {"Vzz_1e21_V_per_m2": -7.51, "asymmetry": 0.36, "isotope": "137Ba", "quadrupole_coupling_size_MHz": 42.8, "highest_NQR_line_MHz": 21.9}, "Th": {"Vzz_1e21_V_per_m2": 30.2, "asymmetry": 0.29, "isotope": "229Th", "quadrupole_coupling_size_MHz": 2272, "highest_NQR_line_MHz": 671}, "P": {"Vzz_1e21_V_per_m2": -0.65, "asymmetry": 0.94}, "O1": {"Vzz_1e21_V_per_m2": 7.6, "asymmetry": 0.38, "Vzz_axis": "towards a neighbouring P", "isotope": "17O", "quadrupole_coupling_size_MHz": 4.7, "highest_NQR_line_MHz": 1.37}, "O2": {"Vzz_1e21_V_per_m2": 8.15, "asymmetry": 0.1, "Vzz_axis": "towards a neighbouring P", "isotope": "17O", "quadrupole_coupling_size_MHz": 5.05, "highest_NQR_line_MHz": 1.51}, "O3": {"Vzz_1e21_V_per_m2": 7.69, "asymmetry": 0.19, "Vzz_axis": "towards a neighbouring P", "isotope": "17O", "quadrupole_coupling_size_MHz": 4.76, "highest_NQR_line_MHz": 1.42}, "O4": {"Vzz_1e21_V_per_m2": 7.36, "asymmetry": 0.02, "Vzz_axis": "towards a neighbouring P", "isotope": "17O", "quadrupole_coupling_size_MHz": 4.56, "highest_NQR_line_MHz": 1.37}}}, "ground_state": {"method": "r²SCAN", "program": "dft", "energy_above_hull_meV_per_atom": 0, "magnetic_order": "none"}, "notes_on_the_results": {"notes": ["By Löwdin's projections, O1's p orbital along the axis of Vzz holds 1.56 electrons, and the two across it 1.75 each on average; O2's p orbital along the axis of Vzz holds 1.54 electrons, and the two across it 1.75 each on average; O3's p orbital along the axis of Vzz holds 1.55 electrons, and the two across it 1.74 each on average. These counts move charge from anions to cations, so they compare only between sites with like neighbours, and to about 0.03 electron. In our tests such counts followed large changes of a gradient, but not always those of about 10%.", "Where the asymmetry is near 1, Vzz's sign and axis say little."]}, "run_times": {"this_property": ["r²SCAN single point with electric field gradients (24 atoms, 120 k-points): 10 s on 16 vCPUs (AMD EPYC).", "r²SCAN single point (24 atoms, 120 k-points): 16 s on 16 vCPUs (AMD EPYC).", "Together these used 6.9 vCPU-minutes."]}}